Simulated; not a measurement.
{"formula": "OsTc2O8", "space_group": "P-3m1", "property": "relaxed structure and formation energy", "method": {"name": "r²SCAN+rVV10", "program": "dft", "known_error": "On layered crystals in our tests, it missed measured formation enthalpies by 0.08 eV per atom and volumes by 1.9% on average. Its competing phases and elements may have used any of our builds. Put on one zero, their energies agreed within 0.13 meV per atom in nine of ten, but about one magnetic run in fifty ended in another state."}, "notes": ["The values with spin–orbit coupling rest on a further run, with no atom moved. All the others leave it out.", "The hull is built from a list of measured and predicted phases of these elements, in the same method. Most of those were relaxed by a learned potential and then loosely by DFT, which in a few left the potential's cell as it was.", "In our tests the cohesive energies of 22 transition metals missed by 0.4 eV per atom on average, and a compound carries its elements' errors in proportion.", "The density takes Tc's mass number as 98.", "A label such as O1 counts that element's sites, in the structure's order.", "The formation energy is relative to hcp Os, hcp Tc and O₂ molecules.", "Our list of phases has no other structure of this formula, so none was compared.", "Technetium has no stable isotope, so this crystal is radioactive."], "caution": "Some of these results are doubtful; see the notes after them.", "values": {"formation_energy_eV_per_atom": -1.311, "energy_above_hull_meV_per_atom": 92, "cohesive_energy_eV_per_atom": 5.37, "band_gap_eV": 0.31, "gap_is_direct": true, "least_direct_gap_eV": 0.31, "density_g_per_cm3": 5.51, "volume_Å3_per_atom": 14.08, "magnetic_order": "none", "formation_energy_with_spin_orbit_eV_per_atom": -1.316, "band_gap_with_spin_orbit_eV": 0.29, "least_direct_gap_with_spin_orbit_eV": 0.29, "dimensions_of_bonding": 2, "is_polar": false, "nearest_neighbours_Å": {"Tc–O": 1.7, "Os–O": 1.95}, "neighbours": {"Os": "6 O at 1.95 Å [OsO₆ octahedron]", "Tc": "4 O (1 at 1.70 and 3 at 1.76 Å) [TcO₄ tetrahedron]", "O1": "1 Tc at 1.70 Å", "O2": "1 Tc at 1.76 Å and 1 Os at 1.95 Å (Tc–O–Os 164°)"}, "shortest_distances_of_other_pairs_Å": {"Os–Tc": 3.67, "Tc–Tc": 3.96}, "lowest_mixture_of_other_formulas": [{"formula": "Tc18O49", "space_group": "P2/m", "share_of_atoms": 0.677, "formation_energy_eV_per_atom": -1.538, "structure_is_by_analogy": true}, {"formula": "Os2O5", "space_group": "C2/c", "share_of_atoms": 0.306, "formation_energy_eV_per_atom": -1.124, "structure_is_from": "OQMD"}, {"formula": "OsO4", "space_group": "C2/c", "share_of_atoms": 0.017, "formation_energy_eV_per_atom": -1.022, "structure_is_from": "the Materials Project"}], "energy_above_that_mixture_meV_per_atom": 92}, "structure": {"cell": {"a": 5.671, "c": 5.562}, "sites": [["Os", "1a", 0, 0, 0], ["Tc", "2d", "1/3", "2/3", 0.299], ["O", "2d", "1/3", "2/3", 0.6053], ["O", "6i", 0.1639, 0.8361, 0.1976]], "relaxed_in": "r²SCAN+rVV10", "before_relaxation": {"source": "a calculated one from the Alexandria database", "space_group": "P-3m1", "cell": {"a": 5.704, "c": 6.458}, "sites": [["Os", "1a", 0, 0, 0], ["Tc", "2d", "1/3", "2/3", 0.2688], ["O", "2d", "1/3", "2/3", 0.5362], ["O", "6i", 0.1631, 0.8369, 0.1747]]}}, "notes_on_the_results": {"notes": ["DFT reaches this structure both by itself and after a learned potential has taken the relaxation's first steps. No distortion of lower symmetry was looked for, except any that an order of spins or orbitals brings, so the crystal may be unstable against one.", "With a gap as narrow as this crystal's, r²SCAN+rVV10 can put the wrong valley lowest, as it does in Ge.", "Through its 6 O, Os shares corners with 6 Tc. Through its 4 O, Tc shares corners with 3 Os.", "The strongest bonds, judged by their lengths, form layers, and the shortest contact between those is O–O at 3.04 Å.", "No moments survive from a start with parallel spins.", "The band gap is direct, at L.", "Spin–orbit coupling changes the gap by at most a third, and on average narrows the direct gaps by under a third of the least one, so the bands are taken not to be inverted by it.", "In r²SCAN+rVV10, a gap as narrow as this crystal's is often half the real one, or less."]}, "run_times": {"relaxation_and_ground_state": ["The learned potential PET-MAD, first guess at the structure, which DFT may not use (11 atoms): 12 s on 4 vCPUs (AMD EPYC).", "r²SCAN+rVV10 single point, 5 runs (11 atoms): from 7 s (5×5×5 k-mesh) to 12 s (384 k-points) on 4 vCPUs (Intel Xeon), summing to 47 s.", "r²SCAN+rVV10 relaxation, 2 runs (11 atoms): 8 s (336 k-points, 4 steps) and 12 s (150 k-points, 9 steps) on 16 vCPUs (Intel Xeon).", "r²SCAN+rVV10 relaxation, 2 runs (11 atoms, 4×4×4 k-mesh): 8 s (4 steps) and 16 s (8 steps) on 4 vCPUs (Intel Xeon).", "r²SCAN+rVV10 single point with band energies (11 atoms, 180 k-points, bands at 115 k-points): 7 s on 16 vCPUs (Intel Xeon).", "r²SCAN+rVV10 single point with band energies (11 atoms, 180 k-points, bands at 42 k-points): 10 s on 4 vCPUs (Intel Xeon).", "r²SCAN+rVV10+SOC single point with band energies, 2 runs (11 atoms, 5×5×5 k-mesh): 8 s (with a search for the band edges over many further k-points) and 9 s (bands at 10 k-points) on 16 vCPUs (Intel Xeon).", "Together these used 18 vCPU-minutes."]}}